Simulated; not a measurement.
{"formula": "IrPS", "space_group": "P2_13", "property": "orbital make-up of the electronic states", "method": {"name": "r²SCAN, with Löwdin's projections of the states", "program": "our DFT code", "known_error": "In our tests on 61 crystals, our DFT code and VASP agreed within 0.05 eV on a centre and 1 point on a share nine times in ten, but another choice of orbitals often changes a share by 10 to 60% of itself, and typically moves a centre by 0.1 eV, or by 0.3 for an early metal's d and 0.7 for a metal's p."}, "notes": ["Our DFT code projects the states on free atoms' orbitals, made orthogonal by Löwdin's method, and our own script averages over energy, so counts and shares are approximate.", "A shell's centre is the mean energy of the middle 80% of its filled states, over all its element's atoms, and its marks are the means around their 10% and 90% points. Its count includes its share of the bonds, so a formally empty shell has one too.", "Energies are from the valence-band top, and states are counted down to −12 eV, or −17 for P 3p and S 3p. A shell may have gaps between its marks, so its centre is a mean and needn't be a level. Weight in a distant band can pull a mark far out, and the centre too.", "The shares of the highest filled and the lowest empty state are means over any states that are degenerate with them. Those within 0.3 eV can differ, since a flatter band nearby can outweigh that state.", "The rest of the states lies in shells that aren't named, such as most elements' outer s, or in no orbital, as between the atoms. Most metals' empty p shells aren't projected on, so their neighbours' counts and shares take in part of that weight.", "These states are calculated without spin–orbit coupling, which would split Ir 5d.", "The remaining notes are on the crystal's structure and ground state.", "The gap in r²SCAN is typically 20 to 30% too narrow, by our tests."], "structure": {"cell": {"a": 5.667}, "sites": [["Ir", "4a", 0.2562, 0.2562, 0.2562], ["P", "4a", 0.8616, 0.8616, 0.8616], ["S", "4a", 0.64, 0.64, 0.64]], "relaxed_in": "r²SCAN", "starting_structure": "a calculated one from the Materials Project"}, "values": {"filled_shells": {"Ir 5d": {"electrons_per_atom": 7.9, "centre_eV": -2.61, "lower_mark_eV": -6.0, "upper_mark_eV": -0.8}, "P 3p": {"electrons_per_atom": 3.3, "centre_eV": -3.84, "lower_mark_eV": -8.2, "upper_mark_eV": -0.8}, "S 3p": {"electrons_per_atom": 4.4, "centre_eV": -4.36, "lower_mark_eV": -7.8, "upper_mark_eV": -0.8}}, "shares_within_0.3_eV_of_the_valence_band_top_percent": {"S 3p": 33, "Ir 5d": 33, "P 3p": 27, "the rest": 7}, "shares_within_0.3_eV_of_the_conduction_band_bottom_percent": {"P 3p": 36, "Ir 5d": 22, "S 3p": 21, "the rest": 22}, "shares_of_the_highest_filled_state_percent": {"S 3p": 40, "P 3p": 31, "Ir 5d": 22, "the rest": 7}, "shares_of_the_lowest_empty_state_percent": {"P 3p": 52, "S 3p": 29, "the rest": 20}}, "ground_state": {"method": "r²SCAN", "program": "our DFT code", "energy_above_hull_meV_per_atom": 14, "magnetic_order": "none"}, "notes_on_the_results": {"notes": ["The remaining notes are on the crystal's structure and ground state.", "The crystal lies 14 meV per atom above another structure of this formula, one built by analogy with a form of IrSbS, in space group Pca2_1."]}, "run_times": {"this_property": ["Our DFT code, r²SCAN single point with density of states (12 atoms, 5×5×5 k-mesh, 10×10×10 k-mesh for the density of states): 13 s on 16 vCPUs (AMD EPYC)."]}}